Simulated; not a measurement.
{"formula": "C20H18", "space_group": "C2", "property": "relaxed structure and formation energy", "method": {"name": "r²SCAN+rVV10", "program": "dft", "known_error": "On molecular and organic crystals with hydrogen in our tests, none with a Hubbard U, it put 14 formation energies 0.1 eV per atom below their measured enthalpies, and made volumes 5% too small, on average. Its competing phases and elements may have used any of our builds. Put on one zero, their energies agreed within 0.13 meV per atom in nine of ten, but about one magnetic run in fifty ended in another state."}, "notes": ["The hull is built from a list of measured and predicted phases of these elements, in the same method. Most of those were relaxed by a learned potential and then loosely by DFT, which in a few left the potential's cell as it was.", "The formation energy leaves out zero-point energy, which matters with so much hydrogen.", "The cohesive energy is relative to free atoms, and not to free molecules.", "An organic compound can lie far above the hull and still keep, since its bonds change only over high barriers.", "The groups are judged by their atoms' distances, and leave out bonds to metals.", "A label such as C1 counts that element's sites, in the structure's order.", "The formation energy is relative to graphite and H₂ molecules.", "Our list of phases has no other structure of this formula, so none was compared.", "In a crystal of molecules, the gap in r²SCAN+rVV10 was typically 35 to 45% narrower than by G₀W₀ in our tests."], "structure": {"cell": {"a": 11.906, "b": 4.553, "c": 13.046, "beta": 110.96}, "sites": [["C", "4c", 0.0039, 0, 0.3807], ["C", "4c", 0.0516, 0.2048, 0.4766], ["C", "4c", 0.113, 0.9346, 0.6455], ["C", "4c", 0.1136, 0.0727, 0.1517], ["C", "4c", 0.1396, 0.5839, 0.8008], ["C", "4c", 0.1639, 0.0897, 0.5697], ["C", "4c", 0.1633, 0.9036, 0.0901], ["C", "4c", 0.1879, 0.7533, 0.7367], ["C", "4c", 0.1874, 0.2449, 0.2374], ["C", "4c", 0.2129, 0.4117, 0.886], ["H", "4c", 0.0173, 0.0695, 0.134], ["H", "4c", 0.0433, 0.5846, 0.7827], ["H", "4c", 0.0601, 0.9234, 0.3365], ["H", "4c", 0.0675, 0.4239, 0.4495], ["H", "4c", 0.1072, 0.7643, 0.0242], ["H", "4c", 0.1477, 0.3758, 0.285], ["H", "4c", 0.1744, 0.2808, 0.9346], ["H", "4c", 0.2181, 0.9442, 0.539], ["H", "4c", 0.2228, 0.2702, 0.6133]], "relaxed_in": "r²SCAN+rVV10", "before_relaxation": {"source": "a measured one from the Crystallography Open Database", "space_group": "C2", "cell": {"a": 12.057, "b": 4.742, "c": 13.08, "beta": 111.42}, "sites": [["C", "4c", 0.004, 0, 0.3815], ["C", "4c", 0.0511, 0.1988, 0.477], ["C", "4c", 0.1117, 0.9364, 0.6456], ["C", "4c", 0.1196, 0.0775, 0.1506], ["C", "4c", 0.1371, 0.586, 0.7969], ["C", "4c", 0.1623, 0.0894, 0.5709], ["C", "4c", 0.1696, 0.9101, 0.0927], ["C", "4c", 0.1856, 0.7553, 0.7364], ["C", "4c", 0.1909, 0.2477, 0.2349], ["C", "4c", 0.2079, 0.4162, 0.8811], ["H", "4c", 0.0358, 0.076, 0.1325], ["H", "4c", 0.0534, 0.5877, 0.7796], ["H", "4c", 0.0553, 0.9336, 0.3442], ["H", "4c", 0.0632, 0.3866, 0.4524], ["H", "4c", 0.1207, 0.7916, 0.0354], ["H", "4c", 0.1551, 0.3619, 0.274], ["H", "4c", 0.1728, 0.3033, 0.9212], ["H", "4c", 0.2087, 0.9594, 0.5427], ["H", "4c", 0.2142, 0.2474, 0.6099]]}}, "values": {"formation_energy_eV_per_atom": 0.002, "energy_above_hull_meV_per_atom": 155, "cohesive_energy_eV_per_atom": 5.16, "band_gap_eV": 3.08, "gap_is_direct": false, "least_direct_gap_eV": 3.32, "density_g_per_cm3": 1.3, "volume_Å3_per_atom": 8.69, "magnetic_order": "none", "covalent_groups_of_non_metals_per_formula_unit": {"C20H18": 1}, "dimensions_of_bonding": 0, "is_polar": true, "nearest_neighbours_Å": {"C–H": 1.08, "C–C": 1.34}, "neighbours": {"C1, C4, C5, C7, C9 and C10": "1 H at 1.08 to 1.09 Å and 2 C at 1.34 to 1.50 Å (C–C–C 114 to 121°)", "C2": "1 H at 1.10 Å and 3 C (1 at 1.50, 1 at 1.54 and 1 at 1.55 Å)", "C3 and C8": "3 C at 1.34 to 1.51 Å", "C6": "2 H at 1.10 Å (107° apart) and 2 C at 1.51 and 1.54 Å (C–C–C 104°)", "H1, H2, H3, H4, H5, H6, H7, H8 and H9": "1 C at 1.08 to 1.10 Å"}, "lowest_mixture_of_other_formulas": [{"formula": "CH4", "space_group": "I-43m", "share_of_atoms": 0.592, "formation_energy_eV_per_atom": -0.258, "structure_is_from": "the Materials Project"}, {"formula": "C", "share_of_atoms": 0.408}], "energy_above_that_mixture_meV_per_atom": 155}, "measured": ["Measured at 130 K: a = 12.057 Å, b = 4.742 Å, c = 13.080 Å and β = 111.42° (The Journal of organic chemistry, 2017; COD 4033184). The relaxed volume is 5.1% smaller. In the measured cell, the relaxed fractional coordinates put every atom but H within 0.08 Å of its measured place, and every H within 0.24 Å. A measured place of H is often rough, above all where it was found with X-rays, which hardly see H and put it too near the atom that it is bonded to.", "Measured: volume 9.16 Å³/atom (130 K, diffraction)."], "notes_on_the_results": {"notes": ["DFT reaches this structure both by itself and after a learned potential has taken the relaxation's first steps. No distortion of lower symmetry was looked for, except any that an order of spins or orbitals brings, so the crystal may be unstable against one.", "Its volume ends 5% smaller than in the measured structure from which it began. The calculation leaves out thermal and zero-point expansion.", "The strongest bonds, judged by their lengths, form separate C₂₀H₁₈ groups, and the shortest contact between those is H–H at 2.33 Å. Between atoms other than H it is C–C at 3.52 Å.", "No moments survive from a start with parallel spins.", "The band gap is indirect, from a point near k = (0.13, 0.52, −0.13) to the zone-boundary point k = (1, 0, 0). The least direct gap lies at the zone-boundary point k = (0.5, 0.5, −0.5). Here k is in the reciprocal axes of the conventional cell."]}, "run_times": {"relaxation_and_ground_state": ["The learned potential PET-MAD, first guess at the structure, which DFT may not use (38 atoms): 27 s on 4 vCPUs (AMD EPYC).", "r²SCAN+rVV10 single point, 2 runs (38 atoms, spin-polarised): 12 s (36 k-points) and 14 s (30 k-points) on 16 vCPUs (AMD EPYC).", "r²SCAN+rVV10 relaxation, 5 runs (38 atoms): from 8 s (36 k-points, 2 steps) to 22 s (30 k-points, 14 steps) on 16 vCPUs (AMD EPYC), summing to 71 s.", "r²SCAN+rVV10 single point with band energies, 2 runs (38 atoms, 36 k-points): 10 s (bands at 27 k-points) and 14 s (bands at 74 k-points) on 16 vCPUs (AMD EPYC).", "Together these used 34 vCPU-minutes."]}}